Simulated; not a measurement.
{"formula": "Ga2Te3", "space_group": "Cc", "property": "point defect", "of": {"defect": "Mg on Ga's site", "site": ["Ga", "4a", 0, 0.0866, 0]}, "method": {"name": "r²SCAN+rVV10 supercell at one k-point, searched from several starting structures in PBEsol, corrected for its size, and set against HSE06's band edges", "program": "VASP 6.6.1, with our DFT code for the band edges and the permittivity, and pydefect 0.10.1 for the correction", "known_error": "Twenty-four acceptors' levels were 0.26 eV from measured ones on average, and mostly too deep; formation energies were 0.5 eV off for Schottky and Frenkel pairs, nearly all in halides, and a like calculation of neutral oxygen vacancies was 0.8 eV off."}, "notes": ["Only the nearest neighbours are listed, so longer bonds may be left out.", "The remaining notes are on the crystal's structure and ground state.", "Without spin–orbit coupling, a narrow gap in r²SCAN+rVV10 of a compound of Sb, Te, Hg or Tl can be too wide as well as too narrow.", "With spin–orbit coupling a gap in r²SCAN+rVV10 is usually too narrow, so it needn't be nearer the real one than the gap without."], "caution": "Some of these results are doubtful; see the notes after them.", "values": {"host_band_gap_eV": 1.35, "stable_charges": [0, -1], "transition_levels": [{"charges": "0/-1", "above_valence_band_eV": 0.03, "below_conduction_band_eV": 1.32, "kind": "shallow acceptor"}], "formation_energy_with_fermi_level_at_valence_band_top_eV": {"0": 0.82, "-1": 0.84}, "formation_energy_with_fermi_level_in_mid_gap_eV": 0.17, "growth_for_these_energies": {"favours_the_defect": "most", "chemical_potentials_from_elements_at_0_K_eV": {"Mg": -2.04, "Ga": -0.88}, "in_equilibrium_with": ["solid Ga₂Te₅ from the Materials Project", "solid MgGa₂Te₄ (structure by analogy)"]}}, "structure": {"cell": {"a": 7.231, "b": 12.634, "c": 7.21, "beta": 108.83}, "sites": [["Ga", "4a", 0, 0.0866, 0], ["Ga", "4a", 0.0283, 0.2497, 0.5032], ["Te", "4a", 0.1275, 0.4176, 0.3581], ["Te", "4a", 0.1384, 0.2637, 0.8915], ["Te", "4a", 0.1697, 0.0772, 0.3873]], "relaxed_in": "r²SCAN+rVV10", "starting_structure": "a calculated one from the Materials Project"}, "ground_state": {"method": "r²SCAN+rVV10", "program": "our DFT code", "energy_above_hull_meV_per_atom": 0, "magnetic_order": "none"}, "notes_on_the_results": {"notes": ["Charges from +1 to −1 were calculated, in a supercell of 50 atoms whose images lie 11.7 Å apart. There, at one mean-value k-point, away from Γ, VASP relaxed nine defect structures with PBEsol, and then, with r²SCAN+rVV10, the best at each charge that the defect held. A relaxation stops, often at its first step in the second functional, once it is predicted to gain under 4 meV more in the first or 8 meV in the second, and that gain is counted. One that runs out of steps may have up to 50 meV left. The size correction (after Kumagai and Oba) uses a static permittivity of 12.0 to 15.3 by axis. Of two sites it is on the one that is lowest at a charge of −1, by 0.06 eV in PBEsol. Its other charges were started only there, and on another site its levels may differ.", "Aligned by the mean electrostatic potential, HSE06's valence-band top lies 0.21 eV below r²SCAN+rVV10's, and its conduction-band bottom 0.21 eV above r²SCAN+rVV10's, whose gap is 0.93 eV with the supercell's settings. These values leave out spin–orbit coupling, which narrows the ground state's gap by 0.16 eV. Unless it is said below, a deep level stays put while those edges move, so its depth changes by that edge's shift.", "The level (0/−1) is shallow: no deeper state of its hole was found by a search that began in PBEsol, and a hydrogen-like model with a calculated band mass of 0.34 free-electron masses binds it by roughly 0.027 eV.", "At a charge of −1, it has 4 Te at 2.70 to 2.80 Å, where Ga had 4 Te at 2.55 to 2.67 Å.", "With the Fermi level less than 0.51 eV below the conduction-band bottom its energy is below zero, so it would form until it had pushed the Fermi level back."]}, "run_times": {"this_property": ["Our DFT code, r²SCAN single point, 2 runs (10 atoms): 14 s (36 k-points) and 27 s (5×5×5 k-mesh) on 4 vCPUs (AMD EPYC).", "Our DFT code, r²SCAN single point with band energies (10 atoms, 36 k-points, bands at 79 k-points): 18 s on 16 vCPUs (AMD EPYC).", "Our DFT code, r²SCAN single point with band energies, 3 runs (10 atoms): from 18 s (4×4×4 k-mesh, bands at 4 k-points) to 26 s (36 k-points, bands at 46 k-points) on 4 vCPUs (AMD EPYC), summing to 68 s.", "Our DFT code, HSE06 single point with band energies (10 atoms, 60 k-points, bands at 5 k-points): 5.0 min on 16 vCPUs (AMD EPYC).", "Our DFT code, r²SCAN DFPT Γ-point phonons, permittivity and Born charges with their ground state (10 atoms, 80 k-points, 6×6×6 k-mesh for the density and further k-points of its own for the field's response): 3.9 min on 16 vCPUs (AMD EPYC).", "pydefect, finite-size charge corrections, 8 runs: 2 to 3 s each on 4 vCPUs (AMD EPYC), summing to 23 s.", "Its runs, timed or not, include those on the perfect crystal, and any on an element, but not those behind its hull of competing phases."]}}